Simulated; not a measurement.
{"material": "amorphous Ga₀.₆Si₀.₄O₁.₇ on 4H-SiC", "family": "amorphous insulators on GaN and silicon carbide", "design": {"channel": "4H-SiC", "host": "Ga", "guest": "Si", "share": 0.4, "nitrogen": 0}, "what": "one periodic stack of amorphous Ga₀.₆Si₀.₄O₁.₇ and 4H-SiC(0001), with two interfaces", "formula": "Ga24C120H24O80Si136", "method": "Quenched from the melt with the learned potential PET-MAD, and partly relaxed in r²SCAN with the channel's inner planes held. The barriers use this stack's line-up, HSE06 edges for the channel, and dielectric-dependent PBE0 edges for the vibrating glass. The channel is two mirrored halves, whose backs are capped with hydrogen and face each other across a gap.", "check_against_measurements": {"summary": "Barriers for holes were compared with 18 photoemission values from three groups, mostly of simple oxides on GaN. A change of insulator within one group's values was 0.63 eV off, against 1.03 eV for predicting no change, but among the metal oxides alone it was hardly better than predicting no change. Barriers for electrons failed the same check (1.6 eV off, no better than no change), and oxynitrides, the interface's own dipole and the other properties are unchecked.", "properties": {"barrier for holes": {"bar": "missed, with an error in a change of 0.63 eV, where 0.5 was allowed and predicting no change gives 1.03", "least_change_taken_as_resolved": "0.65 eV"}}, "failed": {"barrier for electrons": "an error in a change of 1.63 eV, against a bar of 0.50 and 1.60 for predicting no change"}}, "known_limit": "Against 12 measured cases on GaN and SiC, ten of this method's conduction edges were within about 0.8 eV, as often high as low. MgO's was about 3 eV too low, and that of an oxide of Al and Ti 1.5 eV too high. So a change in the barrier for electrons between insulators was no better than predicting none.", "caveats": ["By our own rule, a cell is partly crystallised if its cations' strongest Bragg peak is over half a perfect crystal's. Glassy ones have 0.15 to 0.4 of it, and some lie between.", "The hybrid's gaps of these glasses can miss those of real films by about 2 eV either way. Silica's is 9.9 eV against a measured 8.9 (Afanas'ev and Stesmans, 2000), and MgO's barriers on GaN are 2.3 eV for holes and 0.1 for electrons, against a measured 1.2 and 2.8 (Supardan and colleagues, 2019)."], "quench_ps": 13.8, "partly_crystallised": false, "strongest_bragg_peak_of_the_cations": 0.325, "barriers_ev": {"electrons": 0.277, "holes": 2.971}, "r2scan_gap_at_one_k_point_ev": 1.718, "largest_force_left_ev_angstrom": 0.074, "structure_from_learned_potential": {"lattice_angstrom": [[9.228, 5.328, 0.0], [-9.228, 5.328, 0.0], [0.0, 0.0, 45.935]], "sites_fractional": [["Si", 0.0064, 0.4995, 0.5986], ["Si", 0.1649, 0.8366, 0.5967], ["Si", 0.0048, 0.0071, 0.5953], ["Si", 0.1737, 0.3368, 0.594], ["Si", 0.3355, 0.6703, 0.5965], ["Si", 0.3362, 0.173, 0.5974], ["Si", 0.5057, 0.5024, 0.5971], ["Si", 0.6712, 0.8361, 0.596], ["Si", 0.5023, 0.0013, 0.5959], ["Si", 0.6656, 0.3304, 0.5956], ["Si", 0.835, 0.6668, 0.5955], ["Si", 0.8341, 0.1686, 0.5957], ["C", 0.1672, 0.6692, 0.5835], ["C", 0.335, 0.0033, 0.5841], ["C", 0.1729, 0.1706, 0.5815], ["C", 0.3398, 0.5058, 0.5827], ["C", 0.5022, 0.8355, 0.5831], ["C", 0.5028, 0.335, 0.5828], ["C", 0.6691, 0.6683, 0.5826], ["C", 0.8354, 0.0034, 0.5825], ["C", 0.6672, 0.167, 0.5818], ["C", 0.8362, 0.4974, 0.5842], ["C", 0.9998, 0.8355, 0.5825], ["C", 0.0029, 0.334, 0.5829], ["Si", 0.1663, 0.6668, 0.5422], ["Si", 0.3334, 0.0007, 0.5422], ["Si", 0.168, 0.1672, 0.5412], ["Si", 0.3349, 0.5014, 0.5417], ["Si", 0.5001, 0.8335, 0.5418], ["Si", 0.5002, 0.3334, 0.5417], ["Si", 0.6668, 0.6669, 0.5417], ["Si", 0.8336, 0.0006, 0.5416], ["Si", 0.6666, 0.1667, 0.5412], ["Si", 0.834, 0.4992, 0.5422], ["Si", 0.9998, 0.8336, 0.5417], ["Si", 0.0002, 0.3335, 0.5418], ["C", 0.1667, 0.5, 0.5282], ["C", 0.3333, 0.8333, 0.5282], ["C", 0.1667, 1.0, 0.5282], ["C", 0.3333, 0.3333, 0.5282], ["C", 0.5, 0.6667, 0.5282], ["C", 0.5, 0.1667, 0.5282], ["C", 0.6667, 0.5, 0.5282], ["C", 0.8333, 0.8333, 0.5282], ["C", 0.6667, 1.0, 0.5282], ["C", 0.8333, 0.3333, 0.5282], ["C", 0.0, 0.6667, 0.5282], ["C", 0.0, 0.1667, 0.5282], ["Si", 0.1667, 0.5, 0.487], ["Si", 0.3333, 0.8333, 0.487], ["Si", 0.1667, 1.0, 0.487], ["Si", 0.3333, 0.3333, 0.487], ["Si", 0.5, 0.6667, 0.487], ["Si", 0.5, 0.1667, 0.487], ["Si", 0.6667, 0.5, 0.487], ["Si", 0.8333, 0.8333, 0.487], ["Si", 0.6667, 1.0, 0.487], ["Si", 0.8333, 0.3333, 0.487], ["Si", 0.0, 0.6667, 0.487], ["Si", 0.0, 0.1667, 0.487], ["C", 0.1667, 0.6667, 0.4732], ["C", 0.3333, 0.0, 0.4732], ["C", 0.1667, 0.1667, 0.4732], ["C", 0.3333, 0.5, 0.4732], ["C", 0.5, 0.8333, 0.4732], ["C", 0.5, 0.3333, 0.4732], ["C", 0.6667, 0.6667, 0.4732], ["C", 0.8333, 0.0, 0.4732], ["C", 0.6667, 0.1667, 0.4732], ["C", 0.8333, 0.5, 0.4732], ["C", 0.0, 0.8333, 0.4732], ["C", 0.0, 0.3333, 0.4732], ["Si", 0.1667, 0.6667, 0.4321], ["Si", 0.3333, 0.0, 0.4321], ["Si", 0.1667, 0.1667, 0.4321], ["Si", 0.3333, 0.5, 0.4321], ["Si", 0.5, 0.8333, 0.4321], ["Si", 0.5, 0.3333, 0.4321], ["Si", 0.6667, 0.6667, 0.4321], ["Si", 0.8333, 0.0, 0.4321], ["Si", 0.6667, 0.1667, 0.4321], ["Si", 0.8333, 0.5, 0.4321], ["Si", 0.0, 0.8333, 0.4321], ["Si", 0.0, 0.3333, 0.4321], ["C", 1.0, 0.5, 0.4186], ["C", 0.1667, 0.8333, 0.4186], ["C", 0.0, 0.0, 0.4186], ["C", 0.1667, 0.3333, 0.4186], ["C", 0.3333, 0.6667, 0.4186], ["C", 0.3333, 0.1667, 0.4186], ["C", 0.5, 0.5, 0.4186], ["C", 0.6667, 0.8333, 0.4186], ["C", 0.5, 1.0, 0.4186], ["C", 0.6667, 0.3333, 0.4186], ["C", 0.8333, 0.6667, 0.4186], ["C", 0.8333, 0.1667, 0.4186], ["Si", 1.0, 0.5, 0.3773], ["Si", 0.1667, 0.8333, 0.3773], ["Si", 0.0, 0.0, 0.3773], ["Si", 0.1667, 0.3333, 0.3773], ["Si", 0.3333, 0.6667, 0.3773], ["Si", 0.3333, 0.1667, 0.3773], ["Si", 0.5, 0.5, 0.3773], ["Si", 0.6667, 0.8333, 0.3773], ["Si", 0.5, 1.0, 0.3773], ["Si", 0.6667, 0.3333, 0.3773], ["Si", 0.8333, 0.6667, 0.3773], ["Si", 0.8333, 0.1667, 0.3773], ["C", 0.1667, 0.6667, 0.3636], ["C", 0.3333, 0.0, 0.3636], ["C", 0.1667, 0.1667, 0.3636], ["C", 0.3333, 0.5, 0.3636], ["C", 0.5, 0.8333, 0.3636], ["C", 0.5, 0.3333, 0.3636], ["C", 0.6667, 0.6667, 0.3636], ["C", 0.8333, 0.0, 0.3636], ["C", 0.6667, 0.1667, 0.3636], ["C", 0.8333, 0.5, 0.3636], ["C", 0.0, 0.8333, 0.3636], ["C", 0.0, 0.3333, 0.3636], ["H", 0.1667, 0.6667, 0.3403], ["H", 0.3333, 0.0, 0.3403], ["H", 0.1667, 0.1667, 0.3403], ["H", 0.3333, 0.5, 0.3403], ["H", 0.5, 0.8333, 0.3403], ["H", 0.5, 0.3333, 0.3403], ["H", 0.6667, 0.6667, 0.3403], ["H", 0.8333, 0.0, 0.3403], ["H", 0.6667, 0.1667, 0.3403], ["H", 0.8333, 0.5, 0.3403], ["H", 0.0, 0.8333, 0.3403], ["H", 0.0, 0.3333, 0.3403], ["Si", 0.9939, 0.5062, 0.9964], ["Si", 0.1681, 0.8363, 0.0008], ["Si", 0.0035, 0.001, 0.9989], ["Si", 0.164, 0.3332, 0.999], ["Si", 0.335, 0.6659, 0.9986], ["Si", 0.3332, 0.1684, 0.0014], ["Si", 0.5, 0.4985, 0.0004], ["Si", 0.6643, 0.832, 0.9977], ["Si", 0.4997, 0.0011, 0.0006], ["Si", 0.6623, 0.3302, 0.0024], ["Si", 0.8323, 0.6693, 0.0005], ["Si", 0.8277, 0.1677, 0.9981], ["C", 0.1661, 0.6662, 0.0115], ["C", 0.3343, 0.0013, 0.0146], ["C", 0.1651, 0.1683, 0.014], ["C", 0.3315, 0.4995, 0.0135], ["C", 0.4986, 0.8329, 0.0129], ["C", 0.4983, 0.3332, 0.0149], ["C", 0.6657, 0.6682, 0.0135], ["C", 0.8338, 0.0012, 0.0109], ["C", 0.6655, 0.1646, 0.0153], ["C", 0.8308, 0.5008, 0.0136], ["C", 0.0001, 0.8345, 0.0142], ["C", 0.9962, 0.3367, 0.0108], ["Si", 0.1663, 0.6659, 0.0539], ["Si", 0.3337, 0.0002, 0.0552], ["Si", 0.1661, 0.1671, 0.0548], ["Si", 0.3329, 0.4999, 0.0545], ["Si", 0.4997, 0.8329, 0.0543], ["Si", 0.4994, 0.3333, 0.0554], ["Si", 0.6665, 0.6673, 0.0545], ["Si", 0.8335, 0.0003, 0.0536], ["Si", 0.6666, 0.1659, 0.0554], ["Si", 0.8335, 0.5003, 0.0547], ["Si", 0.0, 0.8339, 0.0549], ["Si", 0.999, 0.3343, 0.0535], ["C", 0.1667, 0.5, 0.0684], ["C", 0.3333, 0.8333, 0.0684], ["C", 0.1667, 1.0, 0.0684], ["C", 0.3333, 0.3333, 0.0684], ["C", 0.5, 0.6667, 0.0684], ["C", 0.5, 0.1667, 0.0684], ["C", 0.6667, 0.5, 0.0684], ["C", 0.8333, 0.8333, 0.0684], ["C", 0.6667, 1.0, 0.0684], ["C", 0.8333, 0.3333, 0.0684], ["C", 0.0, 0.6667, 0.0684], ["C", 0.0, 0.1667, 0.0684], ["Si", 0.1667, 0.5, 0.1096], ["Si", 0.3333, 0.8333, 0.1096], ["Si", 0.1667, 1.0, 0.1096], ["Si", 0.3333, 0.3333, 0.1096], ["Si", 0.5, 0.6667, 0.1096], ["Si", 0.5, 0.1667, 0.1096], ["Si", 0.6667, 0.5, 0.1096], ["Si", 0.8333, 0.8333, 0.1096], ["Si", 0.6667, 1.0, 0.1096], ["Si", 0.8333, 0.3333, 0.1096], ["Si", 0.0, 0.6667, 0.1096], ["Si", 0.0, 0.1667, 0.1096], ["C", 0.1667, 0.6667, 0.1234], ["C", 0.3333, 0.0, 0.1234], ["C", 0.1667, 0.1667, 0.1234], ["C", 0.3333, 0.5, 0.1234], ["C", 0.5, 0.8333, 0.1234], ["C", 0.5, 0.3333, 0.1234], ["C", 0.6667, 0.6667, 0.1234], ["C", 0.8333, 0.0, 0.1234], ["C", 0.6667, 0.1667, 0.1234], ["C", 0.8333, 0.5, 0.1234], ["C", 0.0, 0.8333, 0.1234], ["C", 0.0, 0.3333, 0.1234], ["Si", 0.1667, 0.6667, 0.1645], ["Si", 0.3333, 0.0, 0.1645], ["Si", 0.1667, 0.1667, 0.1645], ["Si", 0.3333, 0.5, 0.1645], ["Si", 0.5, 0.8333, 0.1645], ["Si", 0.5, 0.3333, 0.1645], ["Si", 0.6667, 0.6667, 0.1645], ["Si", 0.8333, 0.0, 0.1645], ["Si", 0.6667, 0.1667, 0.1645], ["Si", 0.8333, 0.5, 0.1645], ["Si", 0.0, 0.8333, 0.1645], ["Si", 0.0, 0.3333, 0.1645], ["C", 1.0, 0.5, 0.178], ["C", 0.1667, 0.8333, 0.178], ["C", 0.0, 0.0, 0.178], ["C", 0.1667, 0.3333, 0.178], ["C", 0.3333, 0.6667, 0.178], ["C", 0.3333, 0.1667, 0.178], ["C", 0.5, 0.5, 0.178], ["C", 0.6667, 0.8333, 0.178], ["C", 0.5, 1.0, 0.178], ["C", 0.6667, 0.3333, 0.178], ["C", 0.8333, 0.6667, 0.178], ["C", 0.8333, 0.1667, 0.178], ["Si", 1.0, 0.5, 0.2193], ["Si", 0.1667, 0.8333, 0.2193], ["Si", 0.0, 0.0, 0.2193], ["Si", 0.1667, 0.3333, 0.2193], ["Si", 0.3333, 0.6667, 0.2193], ["Si", 0.3333, 0.1667, 0.2193], ["Si", 0.5, 0.5, 0.2193], ["Si", 0.6667, 0.8333, 0.2193], ["Si", 0.5, 1.0, 0.2193], ["Si", 0.6667, 0.3333, 0.2193], ["Si", 0.8333, 0.6667, 0.2193], ["Si", 0.8333, 0.1667, 0.2193], ["C", 0.1667, 0.6667, 0.233], ["C", 0.3333, 0.0, 0.233], ["C", 0.1667, 0.1667, 0.233], ["C", 0.3333, 0.5, 0.233], ["C", 0.5, 0.8333, 0.233], ["C", 0.5, 0.3333, 0.233], ["C", 0.6667, 0.6667, 0.233], ["C", 0.8333, 0.0, 0.233], ["C", 0.6667, 0.1667, 0.233], ["C", 0.8333, 0.5, 0.233], ["C", 0.0, 0.8333, 0.233], ["C", 0.0, 0.3333, 0.233], ["H", 0.1667, 0.6667, 0.2563], ["H", 0.3333, 0.0, 0.2563], ["H", 0.1667, 0.1667, 0.2563], ["H", 0.3333, 0.5, 0.2563], ["H", 0.5, 0.8333, 0.2563], ["H", 0.5, 0.3333, 0.2563], ["H", 0.6667, 0.6667, 0.2563], ["H", 0.8333, 0.0, 0.2563], ["H", 0.6667, 0.1667, 0.2563], ["H", 0.8333, 0.5, 0.2563], ["H", 0.0, 0.8333, 0.2563], ["H", 0.0, 0.3333, 0.2563], ["O", 0.6549, 0.8998, 0.8489], ["Ga", 0.2788, 0.5813, 0.7235], ["O", 0.8756, 0.1562, 0.7147], ["Ga", 0.905, 0.7545, 0.8822], ["O", 0.8381, 0.7294, 0.7831], ["O", 0.5607, 0.8436, 0.6801], ["O", 0.9757, 0.3114, 0.8779], ["O", 0.6168, 0.0364, 0.7347], ["O", 0.6636, 0.3519, 0.7758], ["O", 0.7029, 0.7304, 0.8871], ["O", 0.1898, 0.3426, 0.6295], ["O", 0.2141, 0.0082, 0.9187], ["O", 0.4802, 0.2554, 0.8172], ["O", 0.3196, 0.1506, 0.966], ["Ga", 0.4054, 0.2782, 0.8521], ["O", 0.0788, 0.1612, 0.7799], ["O", 0.1001, 0.7231, 0.7967], ["Si", 0.5909, 0.9518, 0.7662], ["O", 0.521, 0.4973, 0.6322], ["Ga", 0.9736, 0.9691, 0.7003], ["O", 0.8403, 0.6758, 0.9652], ["O", 0.1411, 0.013, 0.6774], ["O", 0.4487, 0.4779, 0.8519], ["O", 0.0012, 0.5151, 0.8428], ["O", 0.7495, 0.4789, 0.9255], ["Si", 0.6667, 0.3505, 0.9029], ["Ga", 0.3326, 0.4669, 0.9474], ["O", 0.9851, 0.74, 0.6775], ["O", 0.9346, 0.6103, 0.7337], ["Si", 0.0473, 0.2545, 0.7116], ["O", 0.0346, 0.0024, 0.9635], ["O", 0.9771, 0.7097, 0.9143], ["Ga", 0.3807, 0.7788, 0.6667], ["O", 0.4937, 0.4866, 0.9654], ["O", 0.2022, 0.6677, 0.746], ["O", 0.4365, 0.9252, 0.7773], ["Si", 0.649, 0.169, 0.9515], ["O", 0.5318, 0.3692, 0.8906], ["O", 0.6762, 0.8412, 0.6308], ["Ga", 0.1602, 0.4684, 0.6539], ["O", 0.5501, 0.8567, 0.9031], ["O", 0.6429, 0.2962, 0.6332], ["O", 0.3286, 0.6665, 0.6321], ["O", 0.8362, 0.6551, 0.6305], ["O", 0.39, 0.2588, 0.7585], ["O", 0.1132, 0.1522, 0.7221], ["Si", 0.5124, 0.3368, 0.7871], ["Ga", 0.2486, 0.8284, 0.77], ["Ga", 0.7544, 0.4802, 0.7191], ["O", 0.8733, 0.8443, 0.7275], ["O", 0.1003, 0.9778, 0.8123], ["Ga", 0.7664, 0.0556, 0.8277], ["O", 0.7828, 0.3278, 0.726], ["O", 0.2629, 0.5942, 0.684], ["O", 0.7124, 0.7056, 0.6747], ["O", 0.8099, 0.1743, 0.6313], ["O", 0.959, 0.415, 0.7832], ["O", 0.1791, 0.208, 0.8898], ["Ga", 0.7684, 0.284, 0.7937], ["O", 0.1588, 0.8479, 0.6318], ["Si", 0.7293, 0.1654, 0.7141], ["O", 0.7933, 0.2447, 0.832], ["Si", 0.147, 0.8669, 0.6665], ["Ga", 0.997, 0.1554, 0.8792], ["O", 0.1594, 0.9271, 0.7522], ["Si", 0.82, 0.6486, 0.6651], ["O", 0.3466, 0.6562, 0.9622], ["O", 0.1757, 0.8582, 0.9654], ["O", 0.0216, 0.4913, 0.6339], ["O", 0.9782, 0.5315, 0.9608], ["O", 0.5145, 0.0162, 0.9644], ["O", 0.395, 0.528, 0.7382], ["Ga", 0.6468, 0.6624, 0.7682], ["Ga", 0.1879, 0.1148, 0.7572], ["O", 0.7975, 0.1712, 0.9625], ["Si", 0.7002, 0.8469, 0.666], ["Ga", 0.5094, 0.7594, 0.9368], ["Ga", 0.9734, 0.7832, 0.8166], ["O", 0.959, 0.1092, 0.8342], ["O", 0.0206, 0.03, 0.6296], ["Ga", 0.3547, 0.4726, 0.8181], ["O", 0.3273, 0.099, 0.8666], ["O", 0.1043, 0.2875, 0.6779], ["Ga", 0.5217, 0.3641, 0.6568], ["O", 0.5221, 0.015, 0.6322], ["O", 0.4246, 0.3151, 0.6907], ["Si", 0.8917, 0.3671, 0.8585], ["O", 0.6468, 0.3042, 0.9676], ["O", 0.6666, 0.1587, 0.681], ["O", 0.6111, 0.8124, 0.7656], ["O", 0.7343, 0.4829, 0.6781], ["Si", 0.0933, 0.1254, 0.8138], ["O", 0.5134, 0.495, 0.7912], ["O", 0.1662, 0.3346, 0.9633], ["Si", 0.6856, 0.8814, 0.8834], ["Ga", 0.0093, 0.5014, 0.7479], ["Si", 0.1822, 0.0042, 0.9523], ["Ga", 0.1628, 0.1718, 0.6523], ["Si", 0.8954, 0.6019, 0.9411], ["O", 0.2725, 0.5675, 0.8039], ["Ga", 0.4446, 0.4008, 0.7257], ["O", 0.8527, 0.9835, 0.6746], ["O", 0.2404, 0.2691, 0.8257], ["O", 0.6308, 0.1959, 0.9174], ["Si", 0.1918, 0.0607, 0.8874], ["O", 0.3398, 0.1955, 0.6336], ["O", 0.7658, 0.3805, 0.8746], ["Ga", 0.1013, 0.5554, 0.8104], ["O", 0.6568, 0.8275, 0.9626], ["O", 0.0916, 0.4069, 0.7271], ["O", 0.8642, 0.68, 0.8458], ["O", 0.4228, 0.572, 0.9151], ["Ga", 0.5343, 0.547, 0.8878], ["O", 0.0372, 0.9427, 0.8739], ["O", 0.6357, 0.5324, 0.7366], ["O", 0.2835, 0.866, 0.6804], ["Ga", 0.9598, 0.7804, 0.7514], ["O", 0.7159, 0.0795, 0.7886], ["O", 0.8332, 0.015, 0.8944], ["Si", 0.6642, 0.1575, 0.6464]]}, "structure_after_r2scan": {"lattice_angstrom": [[9.228, 5.328, 0.0], [-9.228, 5.328, 0.0], [0.0, 0.0, 45.935]], "sites_fractional": [["Si", 0.0053, 0.4983, 0.5988], ["Si", 0.1645, 0.835, 0.5967], ["Si", 0.0025, 0.0043, 0.5956], ["Si", 0.1716, 0.3346, 0.5942], ["Si", 0.3345, 0.6681, 0.5968], ["Si", 0.3345, 0.1704, 0.5971], ["Si", 0.5043, 0.5007, 0.5972], ["Si", 0.6701, 0.8337, 0.5965], ["Si", 0.5017, 0.9996, 0.5962], ["Si", 0.665, 0.3292, 0.5958], ["Si", 0.8345, 0.6653, 0.5959], ["Si", 0.8332, 0.1671, 0.5959], ["C", 0.1669, 0.6681, 0.5837], ["C", 0.3346, 0.0018, 0.5842], ["C", 0.1707, 0.1683, 0.5817], ["C", 0.338, 0.5035, 0.5829], ["C", 0.5015, 0.8336, 0.5835], ["C", 0.5018, 0.3333, 0.583], ["C", 0.6686, 0.6668, 0.5829], ["C", 0.8337, 0.0014, 0.5828], ["C", 0.6665, 0.1659, 0.582], ["C", 0.8352, 0.4964, 0.5844], ["C", 0.9992, 0.8339, 0.5827], ["C", 0.0016, 0.3325, 0.5831], ["Si", 0.1662, 0.6666, 0.5423], ["Si", 0.3335, 0.0004, 0.5422], ["Si", 0.1676, 0.1668, 0.5412], ["Si", 0.3347, 0.5011, 0.5418], ["Si", 0.4999, 0.8332, 0.5419], ["Si", 0.5001, 0.3332, 0.5417], ["Si", 0.6668, 0.6666, 0.5419], ["Si", 0.8333, 0.0002, 0.5417], ["Si", 0.6664, 0.1664, 0.5413], ["Si", 0.8339, 0.4989, 0.5423], ["Si", 0.9996, 0.8333, 0.5418], ["Si", 0.9999, 0.3331, 0.5418], ["C", 0.1667, 0.5, 0.5282], ["C", 0.3333, 0.8333, 0.5282], ["C", 0.1667, 1.0, 0.5282], ["C", 0.3333, 0.3333, 0.5282], ["C", 0.5, 0.6667, 0.5282], ["C", 0.5, 0.1667, 0.5282], ["C", 0.6667, 0.5, 0.5282], ["C", 0.8333, 0.8333, 0.5282], ["C", 0.6667, 1.0, 0.5282], ["C", 0.8333, 0.3333, 0.5282], ["C", 0.0, 0.6667, 0.5282], ["C", 0.0, 0.1667, 0.5282], ["Si", 0.1667, 0.5, 0.487], ["Si", 0.3333, 0.8333, 0.487], ["Si", 0.1667, 1.0, 0.487], ["Si", 0.3333, 0.3333, 0.487], ["Si", 0.5, 0.6667, 0.487], ["Si", 0.5, 0.1667, 0.487], ["Si", 0.6667, 0.5, 0.487], ["Si", 0.8333, 0.8333, 0.487], ["Si", 0.6667, 1.0, 0.487], ["Si", 0.8333, 0.3333, 0.487], ["Si", 0.0, 0.6667, 0.487], ["Si", 0.0, 0.1667, 0.487], ["C", 0.1667, 0.6667, 0.4732], ["C", 0.3333, 0.0, 0.4732], ["C", 0.1667, 0.1667, 0.4732], ["C", 0.3333, 0.5, 0.4732], ["C", 0.5, 0.8333, 0.4732], ["C", 0.5, 0.3333, 0.4732], ["C", 0.6667, 0.6667, 0.4732], ["C", 0.8333, 0.0, 0.4732], ["C", 0.6667, 0.1667, 0.4732], ["C", 0.8333, 0.5, 0.4732], ["C", 0.0, 0.8333, 0.4732], ["C", 0.0, 0.3333, 0.4732], ["Si", 0.1667, 0.6667, 0.4321], ["Si", 0.3333, 0.0, 0.4321], ["Si", 0.1667, 0.1667, 0.4321], ["Si", 0.3333, 0.5, 0.4321], ["Si", 0.5, 0.8333, 0.4321], ["Si", 0.5, 0.3333, 0.4321], ["Si", 0.6667, 0.6667, 0.4321], ["Si", 0.8333, 0.0, 0.4321], ["Si", 0.6667, 0.1667, 0.4321], ["Si", 0.8333, 0.5, 0.4321], ["Si", 0.0, 0.8333, 0.4321], ["Si", 0.0, 0.3333, 0.4321], ["C", 1.0, 0.5, 0.4186], ["C", 0.1667, 0.8333, 0.4186], ["C", 0.0, 0.0, 0.4186], ["C", 0.1667, 0.3333, 0.4186], ["C", 0.3333, 0.6667, 0.4186], ["C", 0.3333, 0.1667, 0.4186], ["C", 0.5, 0.5, 0.4186], ["C", 0.6667, 0.8333, 0.4186], ["C", 0.5, 1.0, 0.4186], ["C", 0.6667, 0.3333, 0.4186], ["C", 0.8333, 0.6667, 0.4186], ["C", 0.8333, 0.1667, 0.4186], ["Si", 1.0, 0.5, 0.3773], ["Si", 0.1667, 0.8333, 0.3773], ["Si", 0.0, 0.0, 0.3773], ["Si", 0.1667, 0.3333, 0.3773], ["Si", 0.3333, 0.6667, 0.3773], ["Si", 0.3333, 0.1667, 0.3773], ["Si", 0.5, 0.5, 0.3773], ["Si", 0.6667, 0.8333, 0.3773], ["Si", 0.5, 1.0, 0.3773], ["Si", 0.6667, 0.3333, 0.3773], ["Si", 0.8333, 0.6667, 0.3773], ["Si", 0.8333, 0.1667, 0.3773], ["C", 0.1667, 0.6667, 0.3636], ["C", 0.3333, 0.0, 0.3636], ["C", 0.1667, 0.1667, 0.3636], ["C", 0.3333, 0.5, 0.3636], ["C", 0.5, 0.8333, 0.3636], ["C", 0.5, 0.3333, 0.3636], ["C", 0.6667, 0.6667, 0.3636], ["C", 0.8333, 0.0, 0.3636], ["C", 0.6667, 0.1667, 0.3636], ["C", 0.8333, 0.5, 0.3636], ["C", 0.0, 0.8333, 0.3636], ["C", 0.0, 0.3333, 0.3636], ["H", 0.1667, 0.6667, 0.3403], ["H", 0.3333, 0.0, 0.3403], ["H", 0.1667, 0.1667, 0.3403], ["H", 0.3333, 0.5, 0.3403], ["H", 0.5, 0.8333, 0.3403], ["H", 0.5, 0.3333, 0.3403], ["H", 0.6667, 0.6667, 0.3403], ["H", 0.8333, 0.0, 0.3403], ["H", 0.6667, 0.1667, 0.3403], ["H", 0.8333, 0.5, 0.3403], ["H", 0.0, 0.8333, 0.3403], ["H", 0.0, 0.3333, 0.3403], ["Si", 0.9928, 0.5037, 0.9971], ["Si", 0.1668, 0.8344, 0.0012], ["Si", 0.0025, 0.9992, 0.9993], ["Si", 0.163, 0.3315, 0.9995], ["Si", 0.3339, 0.6644, 0.9992], ["Si", 0.332, 0.1663, 0.0017], ["Si", 0.499, 0.4968, 0.0007], ["Si", 0.6635, 0.8303, 0.9981], ["Si", 0.4987, 0.9994, 0.0011], ["Si", 0.6614, 0.3285, 0.0027], ["Si", 0.8311, 0.667, 0.0008], ["Si", 0.8275, 0.1662, 0.9987], ["C", 0.1651, 0.6647, 0.0117], ["C", 0.3335, 0.9996, 0.0148], ["C", 0.1644, 0.167, 0.0142], ["C", 0.3308, 0.4983, 0.0138], ["C", 0.498, 0.8317, 0.013], ["C", 0.4974, 0.3316, 0.0149], ["C", 0.665, 0.6666, 0.0135], ["C", 0.8331, 0.9998, 0.0111], ["C", 0.6649, 0.1635, 0.0155], ["C", 0.8296, 0.4989, 0.0138], ["C", 0.9987, 0.8324, 0.0144], ["C", 0.9957, 0.3351, 0.0111], ["Si", 0.1662, 0.6657, 0.054], ["Si", 0.3337, 0.9999, 0.0552], ["Si", 0.166, 0.1668, 0.0548], ["Si", 0.3328, 0.4997, 0.0546], ["Si", 0.4996, 0.8327, 0.0544], ["Si", 0.4992, 0.3329, 0.0554], ["Si", 0.6664, 0.6669, 0.0545], ["Si", 0.8334, 0.9999, 0.0537], ["Si", 0.6665, 0.1657, 0.0555], ["Si", 0.8331, 0.4998, 0.0547], ["Si", 0.9997, 0.8334, 0.0549], ["Si", 0.9988, 0.3339, 0.0537], ["C", 0.1667, 0.5, 0.0684], ["C", 0.3333, 0.8333, 0.0684], ["C", 0.1667, 1.0, 0.0684], ["C", 0.3333, 0.3333, 0.0684], ["C", 0.5, 0.6667, 0.0684], ["C", 0.5, 0.1667, 0.0684], ["C", 0.6667, 0.5, 0.0684], ["C", 0.8333, 0.8333, 0.0684], ["C", 0.6667, 1.0, 0.0684], ["C", 0.8333, 0.3333, 0.0684], ["C", 0.0, 0.6667, 0.0684], ["C", 0.0, 0.1667, 0.0684], ["Si", 0.1667, 0.5, 0.1096], ["Si", 0.3333, 0.8333, 0.1096], ["Si", 0.1667, 1.0, 0.1096], ["Si", 0.3333, 0.3333, 0.1096], ["Si", 0.5, 0.6667, 0.1096], ["Si", 0.5, 0.1667, 0.1096], ["Si", 0.6667, 0.5, 0.1096], ["Si", 0.8333, 0.8333, 0.1096], ["Si", 0.6667, 1.0, 0.1096], ["Si", 0.8333, 0.3333, 0.1096], ["Si", 0.0, 0.6667, 0.1096], ["Si", 0.0, 0.1667, 0.1096], ["C", 0.1667, 0.6667, 0.1234], ["C", 0.3333, 0.0, 0.1234], ["C", 0.1667, 0.1667, 0.1234], ["C", 0.3333, 0.5, 0.1234], ["C", 0.5, 0.8333, 0.1234], ["C", 0.5, 0.3333, 0.1234], ["C", 0.6667, 0.6667, 0.1234], ["C", 0.8333, 0.0, 0.1234], ["C", 0.6667, 0.1667, 0.1234], ["C", 0.8333, 0.5, 0.1234], ["C", 0.0, 0.8333, 0.1234], ["C", 0.0, 0.3333, 0.1234], ["Si", 0.1667, 0.6667, 0.1645], ["Si", 0.3333, 0.0, 0.1645], ["Si", 0.1667, 0.1667, 0.1645], ["Si", 0.3333, 0.5, 0.1645], ["Si", 0.5, 0.8333, 0.1645], ["Si", 0.5, 0.3333, 0.1645], ["Si", 0.6667, 0.6667, 0.1645], ["Si", 0.8333, 0.0, 0.1645], ["Si", 0.6667, 0.1667, 0.1645], ["Si", 0.8333, 0.5, 0.1645], ["Si", 0.0, 0.8333, 0.1645], ["Si", 0.0, 0.3333, 0.1645], ["C", 1.0, 0.5, 0.178], ["C", 0.1667, 0.8333, 0.178], ["C", 0.0, 0.0, 0.178], ["C", 0.1667, 0.3333, 0.178], ["C", 0.3333, 0.6667, 0.178], ["C", 0.3333, 0.1667, 0.178], ["C", 0.5, 0.5, 0.178], ["C", 0.6667, 0.8333, 0.178], ["C", 0.5, 1.0, 0.178], ["C", 0.6667, 0.3333, 0.178], ["C", 0.8333, 0.6667, 0.178], ["C", 0.8333, 0.1667, 0.178], ["Si", 1.0, 0.5, 0.2193], ["Si", 0.1667, 0.8333, 0.2193], ["Si", 0.0, 0.0, 0.2193], ["Si", 0.1667, 0.3333, 0.2193], ["Si", 0.3333, 0.6667, 0.2193], ["Si", 0.3333, 0.1667, 0.2193], ["Si", 0.5, 0.5, 0.2193], ["Si", 0.6667, 0.8333, 0.2193], ["Si", 0.5, 1.0, 0.2193], ["Si", 0.6667, 0.3333, 0.2193], ["Si", 0.8333, 0.6667, 0.2193], ["Si", 0.8333, 0.1667, 0.2193], ["C", 0.1667, 0.6667, 0.233], ["C", 0.3333, 0.0, 0.233], ["C", 0.1667, 0.1667, 0.233], ["C", 0.3333, 0.5, 0.233], ["C", 0.5, 0.8333, 0.233], ["C", 0.5, 0.3333, 0.233], ["C", 0.6667, 0.6667, 0.233], ["C", 0.8333, 0.0, 0.233], ["C", 0.6667, 0.1667, 0.233], ["C", 0.8333, 0.5, 0.233], ["C", 0.0, 0.8333, 0.233], ["C", 0.0, 0.3333, 0.233], ["H", 0.1667, 0.6667, 0.2563], ["H", 0.3333, 0.0, 0.2563], ["H", 0.1667, 0.1667, 0.2563], ["H", 0.3333, 0.5, 0.2563], ["H", 0.5, 0.8333, 0.2563], ["H", 0.5, 0.3333, 0.2563], ["H", 0.6667, 0.6667, 0.2563], ["H", 0.8333, 0.0, 0.2563], ["H", 0.6667, 0.1667, 0.2563], ["H", 0.8333, 0.5, 0.2563], ["H", 0.0, 0.8333, 0.2563], ["H", 0.0, 0.3333, 0.2563], ["O", 0.656, 0.8918, 0.8495], ["Ga", 0.2776, 0.5726, 0.7238], ["O", 0.8765, 0.1499, 0.7153], ["Ga", 0.902, 0.7439, 0.8829], ["O", 0.839, 0.721, 0.7838], ["O", 0.5558, 0.8318, 0.681], ["O", 0.9562, 0.2921, 0.8804], ["O", 0.6184, 0.0305, 0.7352], ["O", 0.6627, 0.342, 0.7765], ["O", 0.6993, 0.7184, 0.8874], ["O", 0.1861, 0.3381, 0.6299], ["O", 0.2103, 0.0034, 0.9189], ["O", 0.4774, 0.2482, 0.8174], ["O", 0.3179, 0.1471, 0.9662], ["Ga", 0.4032, 0.2689, 0.8525], ["O", 0.0773, 0.1503, 0.78], ["O", 0.1025, 0.7152, 0.7984], ["Si", 0.5927, 0.9442, 0.7665], ["O", 0.5172, 0.4939, 0.6325], ["Ga", 0.9721, 0.9565, 0.7], ["O", 0.8383, 0.6705, 0.9654], ["O", 0.1437, 0.0124, 0.6773], ["O", 0.4464, 0.4683, 0.8524], ["O", 0.0041, 0.5021, 0.8443], ["O", 0.747, 0.4739, 0.9257], ["Si", 0.6642, 0.3445, 0.9033], ["Ga", 0.3302, 0.465, 0.9482], ["O", 0.986, 0.7443, 0.6781], ["O", 0.9371, 0.6022, 0.7355], ["Si", 0.0484, 0.2447, 0.7122], ["O", 0.0335, 0.9995, 0.9639], ["O", 0.9764, 0.7017, 0.9147], ["Ga", 0.3777, 0.7722, 0.667], ["O", 0.4912, 0.4846, 0.9657], ["O", 0.2018, 0.656, 0.7475], ["O", 0.4377, 0.9145, 0.7779], ["Si", 0.6493, 0.1656, 0.952], ["O", 0.5255, 0.3583, 0.8916], ["O", 0.673, 0.8349, 0.6314], ["Ga", 0.1593, 0.4665, 0.6536], ["O", 0.5487, 0.8494, 0.9034], ["O", 0.6404, 0.293, 0.6337], ["O", 0.3268, 0.6605, 0.6326], ["O", 0.8364, 0.6532, 0.631], ["O", 0.39, 0.254, 0.7587], ["O", 0.1109, 0.14, 0.7227], ["Si", 0.5124, 0.33, 0.7873], ["Ga", 0.2491, 0.817, 0.7713], ["Ga", 0.7611, 0.4764, 0.719], ["O", 0.8771, 0.8381, 0.7286], ["O", 0.0961, 0.9683, 0.8135], ["Ga", 0.7646, 0.0477, 0.8283], ["O", 0.7873, 0.3221, 0.7269], ["O", 0.2552, 0.5882, 0.6846], ["O", 0.7092, 0.6963, 0.6755], ["O", 0.8096, 0.1729, 0.6317], ["O", 0.9579, 0.4062, 0.7844], ["O", 0.1748, 0.1993, 0.8891], ["Ga", 0.7668, 0.2745, 0.7943], ["O", 0.16, 0.8458, 0.6319], ["Si", 0.7306, 0.1592, 0.7144], ["O", 0.7876, 0.2349, 0.8329], ["Si", 0.1491, 0.8665, 0.6664], ["Ga", 0.9908, 0.1443, 0.8798], ["O", 0.1615, 0.9191, 0.7541], ["Si", 0.8209, 0.6444, 0.6655], ["O", 0.3453, 0.6535, 0.9627], ["O", 0.174, 0.8557, 0.9658], ["O", 0.0203, 0.4897, 0.6342], ["O", 0.9757, 0.5264, 0.9614], ["O", 0.5144, 0.0134, 0.9647], ["O", 0.4031, 0.5273, 0.7369], ["Ga", 0.6496, 0.655, 0.7682], ["Ga", 0.1889, 0.1072, 0.7574], ["O", 0.7977, 0.1693, 0.9631], ["Si", 0.6957, 0.8369, 0.6665], ["Ga", 0.5076, 0.7559, 0.9375], ["Ga", 0.9723, 0.7738, 0.8174], ["O", 0.958, 0.1042, 0.8345], ["O", 0.015, 0.0242, 0.6301], ["Ga", 0.3551, 0.4635, 0.8183], ["O", 0.3238, 0.0891, 0.8667], ["O", 0.1065, 0.2819, 0.6787], ["Ga", 0.5072, 0.3501, 0.6551], ["O", 0.5216, 0.0126, 0.6327], ["O", 0.4307, 0.3102, 0.6908], ["Si", 0.8854, 0.3566, 0.8595], ["O", 0.6455, 0.3001, 0.9678], ["O", 0.6665, 0.1532, 0.6815], ["O", 0.6155, 0.8064, 0.7667], ["O", 0.748, 0.4821, 0.679], ["Si", 0.0909, 0.1167, 0.8141], ["O", 0.5156, 0.489, 0.7915], ["O", 0.1642, 0.3333, 0.9638], ["Si", 0.6836, 0.8704, 0.8841], ["Ga", 0.0077, 0.4874, 0.7486], ["Si", 0.1803, 0.0011, 0.9525], ["Ga", 0.1565, 0.1667, 0.6521], ["Si", 0.8934, 0.5956, 0.9417], ["O", 0.2728, 0.5599, 0.8052], ["Ga", 0.45, 0.3967, 0.7255], ["O", 0.8477, 0.9731, 0.6758], ["O", 0.2384, 0.2606, 0.8257], ["O", 0.6327, 0.1917, 0.9178], ["Si", 0.1878, 0.0517, 0.8873], ["O", 0.3357, 0.191, 0.6336], ["O", 0.7615, 0.3771, 0.8746], ["Ga", 0.1009, 0.5458, 0.8114], ["O", 0.6556, 0.825, 0.9629], ["O", 0.0953, 0.3953, 0.7289], ["O", 0.8656, 0.6681, 0.8466], ["O", 0.4203, 0.5661, 0.9155], ["Ga", 0.5289, 0.5365, 0.8886], ["O", 0.033, 0.9319, 0.8743], ["O", 0.6396, 0.523, 0.7375], ["O", 0.2831, 0.8623, 0.6808], ["Ga", 0.9629, 0.7733, 0.7524], ["O", 0.7154, 0.0716, 0.7892], ["O", 0.8323, 0.9998, 0.8958], ["Si", 0.6639, 0.1551, 0.6467]]}, "definitions": "The barrier for holes is the channel's valence edge less the insulator's, and that for electrons is the insulator's conduction edge less the channel's. By our own rule, the glass's valence edge passes over one filled level for every 20 anions, which in oxides usually puts it 0.2 to 0.7 eV under the highest, and with nitrogen can put it further. Its conduction edge passes over up to as many empty levels that are spread over fewer than ten atoms.", "run_times": ["r²SCAN and HSE06 on the channel's crystal (8 atoms): 8 s on 16 vCPUs (Intel Xeon).", "melt, quench and vibrations of the glass with PET-MAD, 6 runs (116 atoms): 2,761 to 3,453 s each on 4 vCPUs (AMD EPYC).", "r²SCAN relaxation of the glass in the DFT code, 6 runs (116 atoms): 217 to 787 s each on 16 vCPUs (AMD EPYC, Intel Xeon).", "levels of the glass in the DFT code, once with HSE06 and twice with dielectric-dependent PBE0, 6 runs (116 atoms): 516 to 884 s each on 16 vCPUs (AMD EPYC, Intel Xeon).", "melt and quench of the insulator on the channel with PET-MAD, 10 runs (288 atoms): 755 to 1,846 s each on 16 vCPUs (AMD EPYC, Intel Xeon).", "r²SCAN relaxation of the stack in the DFT code, 10 runs (384 atoms): 167 to 517 s each on 16 vCPUs (AMD EPYC, Intel Xeon)."]}